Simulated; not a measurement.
{"formula": "Sc2Nb3Si3", "space_group": "Amm2", "property": "optical response and colour of a metal", "method": {"name": "r²SCAN", "program": "dft", "known_error": "In our tests on 21 metals, its reflectance near 633 nm missed the measured one by 4 percentage points in the median, but by 19 to 28 in copper, TiN and AuAl₂, and in an earlier test by 38 in VN."}, "notes": ["The spectrum is that of independent particles, without local fields or spin–orbit coupling. The free electrons' damping isn't calculated, but taken as 0.1 eV. The transitions between bands are smeared by 0.1 eV, and their lifetimes, which would smooth peaks and dips, are left out.", "A reflectance is a flat surface's at normal incidence, and the colour is that of its mirror reflection in daylight. They and ε are means over polarisations. The film is free-standing and has that mean ε, and the sunlight is AM1.5G. The sphere is far smaller than the wavelength, and a value for a range is a mean over photon energy.", "The lowest plasmon is taken as the first energy at which ε₁ rises through zero with an ε₂ under 2, or under 5 if that zero is sharp. The strongest peak of energy loss can lie far higher. Over 8 eV ε₁ often grazes zero, so the plasmon can be many eV wide, and another zero could have counted. Its energy hasn't been tested against measurement."], "values": {"unscreened_plasma_energy_of_free_electrons_eV": 2.03, "least_unscreened_plasma_energy_over_polarisations_eV": 1.48, "polarisation_of_plasmon_and_onset": "along a", "lowest_plasmon_eV": 18.15, "interband_onset_eV": null, "reflectance_percent": {"450 nm": 48, "550 nm": 52, "633 nm": 54, "650 nm": 54}, "permittivity_at_633_nm": {"ε1": 3.3, "ε2": 23}, "interband_ε2": {"0.5 eV": 48, "0.75 eV": 31, "1 eV": 40, "1.25 eV": 34, "1.5 eV": 28, "2 eV": 23, "3 eV": 14, "5 eV": 11}, "colour_CIELAB": {"L*": 78, "a*": 0, "b*": 5, "C*": 5}, "sunlight_absorbed_by_an_opaque_piece_percent": 45, "daylight_through_a_10_nm_film_percent": 22, "width_of_hyperbolic_range_eV": 0.0, "absorption_of_a_small_sphere_in_water_um2_per_um3": {"400 to 700 nm": 14, "700 to 1350 nm": 4.3}, "mean_interband_ε2_from_800_to_2500_nm": 35}, "structure": {"cell": {"a": 5.346, "b": 13.473, "c": 7.69}, "sites": [["Sc", "2a", 0, 0, 0], ["Sc", "2b", 0.5, 0, 0.4932], ["Sc", "4d", 0, 0.1256, 0.3691], ["Nb", "4e", 0.5, 0.1321, 0.111], ["Nb", "8f", 0.2496, 0.1668, 0.7438], ["Si", "2a", 0, 0, 0.6405], ["Si", "2b", 0.5, 0, 0.8554], ["Si", "4d", 0, 0.197, 0.0459], ["Si", "4e", 0.5, 0.1957, 0.438]], "relaxed_in": "r²SCAN", "starting_structure": "a calculated one from the Materials Project"}, "ground_state": {"method": "r²SCAN", "program": "dft", "energy_above_hull_meV_per_atom": 25, "magnetic_order": "none"}, "notes_on_the_results": {"notes": ["The free electrons' plasma energy is 2.03 eV (2.6 along a, 1.5 along b and 1.8 along c). The plasmon is given for light polarised along a, where the crystal conducts best. That polarisation's ε₁ first rises through zero at 0.65 eV, but with an ε₂ of 38 that is too damped to count as a plasmon. The lowest zero that is sharp, or has little loss, is the plasmon at 18.15 eV.", "For light polarised along a, the ε₂ of the transitions between bands is already over 1 at 0.3 eV, the lowest energy that is looked at, so no onset is given. A clear window, in which it stays under 1 just above the plasmon, is looked for only where the plasmon lies under 5 eV.", "At 633 nm, depending on the polarisation, it reflects 55% along a, 55% along b and 52% along c, a contrast of 2 points by the unrounded values.", "The absorption of a small sphere of it in water has no strong, clear peak between 0.5 and 5 eV, but rises to 44 μm² per μm³ by 5 eV. The sphere's plasmon needs ε₁ near −3.5 and a small ε₂.", "From 2.44 eV to 3.83 eV, ε₁ is negative for one polarisation and positive for another, and that is the widest of several such stretches. But to count as hyperbolic it has to be larger in size than ε₂ in both, and no such range is 0.05 eV wide. Within that stretch it comes nearest at 2.72 eV, where ε is −1.6 + 18i along a, 1.4 + 13i along b and 2.8 + 15i along c."]}, "run_times": {"this_property": ["r²SCAN single point with independent-particle optics (16 atoms, 252 k-points, 126-point k-mesh for the optics, 206 bands, k·p interpolation between the k-points): 55 s on 16 vCPUs (AMD EPYC)."]}}